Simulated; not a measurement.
{"formula": "Pb2ZrTiO6", "space_group": "R3m", "property": "Bader charges", "method": {"name": "r²SCAN, with Bader's analysis of the density", "program": "our DFT code", "known_error": "In our tests on over 100 crystals, our DFT code's and VASP's mean charges of an element differed by 0.01 e in the median, and by about 0.3 e at most, in perchlorates, where our DFT code's match a calculation with all the electrons."}, "notes": ["A Bader charge is not an oxidation state: in a salt it's usually smaller, and in an alloy it also counts how the atoms share the space.", "Our own script averages the atoms' charges, and gives any maximum of the density on a bond between two like atoms of a non-metal or metalloid to those atoms.", "The values leave out spin–orbit coupling.", "The remaining notes are on the crystal's structure and ground state.", "In a wide-gap oxide of Ti, V, Nb, Ta, Mo or W, the gap in r²SCAN is typically 0 to 15% below the measured edge of absorption, by our tests."], "caution": "The crystal's structure or ground state is in some doubt; see the notes after the results.", "values": {"mean_charges_e": {"Pb": 1.4, "Zr": 2.63, "Ti": 2.35, "O": -1.3}, "mean_basin_volumes_Å3": {"Pb": 20.3, "Zr": 10.0, "Ti": 7.0, "O": 13.0}}, "structure": {"cell": {"a": 5.735, "c": 14.245}, "sites": [["Pb", "3a", 0, 0, 0], ["Pb", "3a", 0, 0, 0.4975], ["Zr", "3a", 0, 0, 0.7296], ["Ti", "3a", 0, 0, 0.2297], ["O", "9b", 0.1667, 0.8333, 0.2936], ["O", "9b", 0.1768, 0.8232, 0.7987]], "relaxed_in": "r²SCAN", "starting_structure": "a calculated one from the Materials Project"}, "ground_state": {"method": "r²SCAN", "program": "our DFT code", "energy_above_hull_meV_per_atom": 31, "magnetic_order": "none"}, "notes_on_the_results": {"notes": ["The remaining notes are on the crystal's structure and ground state.", "Another structure of this formula, one from the Materials Project in space group P4mm, lies 10 meV per atom below the crystal."]}, "run_times": {"this_property": ["Our DFT code, r²SCAN single point with Bader charges (10 atoms, 7×7×7 k-mesh): 11 s on 4 vCPUs (AMD EPYC)."]}}